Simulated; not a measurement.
{"formula": "Ga4TiO8", "space_group": "C2/m", "property": "point defect", "of": {"defect": "Nb on Ti's site"}, "method": {"name": "DD-RSH-CAM supercell at one k-point, with the atoms held where r²SCAN left them after a search in PBEsol, and corrected for its size", "program": "VASP 6.6.1, with our DFT code for the band gap and the permittivities, and pydefect 0.10.1 for the correction", "known_error": "Seventeen donors' levels were 0.19 eV from measured ones on average, but the six deeper than 0.1 eV were 0.4 off and the worst 1.7."}, "notes": ["Charges from +1 to −1 were calculated, in a supercell of 65 atoms whose images lie 9.5 Å apart. There, at one mean-value k-point, away from Γ, VASP relaxed ten defect structures with PBEsol, and then, with r²SCAN, the best at each charge that the defect held. A relaxation stops, often at its first step in the second functional, once it is predicted to gain under 4 meV more in the first or 8 meV in the second, and that gain is counted. One that runs out of steps may have up to 50 meV left. The size correction (after Kumagai and Oba) uses a static permittivity of 10 to 79 by axis.", "VASP then ran DD-RSH-CAM on four of the defect's structures and on the perfect cell, with the atoms held. Those are the states that were stable in r²SCAN or might become so, with any other spin that lay lowest in PBEsol but that neither of the two could hold, and the hybrid hasn't tested any other charge. The valence-band top is the perfect cell's highest level, moved by r²SCAN's step from its k-point to the true top, and the gap of 5.9 eV is DD-RSH-CAM's by our DFT code. DD-RSH-CAM's share of exact exchange falls from 100% at short range to 24% at long range, which is the inverse of the crystal's electronic permittivity, and is half way between at 0.3 Å. Where a band edge is made of d levels whose shell isn't full, DD-RSH-CAM's gap can be far too wide: by 1 to 3 eV in the monoxides from MnO to NiO (Liu et al., 2020, J. Phys.: Condens. Matter 32, 015502). In our tests it is 0.7 eV too wide in TiO₂, whose shell is empty, and in LiCoO₂, whose cobalt has no moment, it is 6.5 eV where HSE06 gives 4.2.", "Where Nb has a partly filled d or f shell, its levels are less sure, since its structures and spins come from semilocal functionals, and a hybrid too can misplace such a shell.", "Only the nearest neighbours are listed, so longer bonds may be left out.", "The remaining notes are on the crystal's structure and ground state.", "The gap in r²SCAN is typically 20 to 30% too narrow, by our tests."], "caution": "Some of these results are doubtful; see the notes after them.", "structure": {"cell": {"a": 12.234, "b": 3.023, "c": 9.495, "beta": 124.29}, "sites": [["Ga", "4i", 0.2402, 0, 0.6362], ["Ga", "4i", 0.4642, 0, 0.2877], ["Ti", "2a", 0, 0, 0], ["O", "4i", 0.1076, 0, 0.6891], ["O", "4i", 0.1657, 0, 0.2202], ["O", "4i", 0.3547, 0, 0.5406], ["O", "4i", 0.4428, 0, 0.0794]], "relaxed_in": "r²SCAN", "starting_structure": "a calculated one from the Materials Project"}, "values": {"host_band_gap_eV": 5.85, "stable_charges": [1, 0, -1], "further_charges_may_be_stable": true, "transition_levels": [{"charges": "+1/0", "above_valence_band_eV": 4.34, "below_conduction_band_eV": 1.52}, {"charges": "0/-1", "above_valence_band_eV": 5.49, "below_conduction_band_eV": 0.36}]}, "ground_state": {"method": "r²SCAN", "program": "our DFT code", "energy_above_hull_meV_per_atom": 5, "magnetic_order": "none"}, "notes_on_the_results": {"notes": ["As the Fermi level rises through the gap, the defect's charge goes from +1 to 0, then −1. (+1/0) lies 4.34 eV above the valence-band top and 1.52 eV below the conduction-band bottom. (0/−1) lies 5.49 eV above the valence-band top and 0.36 eV below the conduction-band bottom.", "Counting from the valence-band top, the study from r²SCAN's energies, in HSE06's gap of 4.3 eV, has (+1/0) at 3.39 eV. That puts (+1/0) 0.87 eV below HSE06's conduction-band bottom. That study's energy at a charge of 0 isn't plain r²SCAN's, whose self-interaction tends to spread a carrier. The trapped electron's energy is taken from its orbital, as calculated in the same structure without that carrier.", "At a charge of +1, it has 6 O at 1.97 to 2.02 Å, where Ti had 6 O at 1.92 to 1.98 Å. At a charge of 0, with one unpaired electron and 81% of the atoms' spin on one Ti, it has 6 O at 1.97 to 2.08 Å, where Ti had 6 O at 1.92 to 1.98 Å. At a charge of −1, it has 6 O at 1.99 to 2.11 Å, where Ti had 6 O at 1.92 to 1.98 Å.", "At a charge of 0, DD-RSH-CAM leaves a force of 1.2 eV/Å, net of any in the perfect cell, on an atom, so that state might gain up to some tenths of an eV by relaxing. With self-interaction taken out, the study in r²SCAN traps an electron 0.87 eV from the conduction-band bottom, at a charge of 0. Methods can differ by half an eV or more on such a carrier, even on one structure.", "No starting structure put a second electron into the first one's distortion, so a state with two may lie lower than any here, which would deepen its level or add one.", "In the study in r²SCAN, the last electron at a charge of −1 is bound hardly more deeply, if at all, than one that traps itself in the perfect crystal, which gains 0.54 eV with its self-interaction avoided. So it may belong or pass to the host, and that charge may not be stable."]}, "run_times": {"this_property": ["Our DFT code, r²SCAN DFPT permittivity and Born charges with their ground state (13 atoms, 81 k-points, further k-points of its own for the field's response): 17 s on 16 vCPUs (AMD EPYC).", "Our DFT code, RPA@r²SCAN dielectric matrix at one q-point with its ground state (13 atoms, 3 k-points, 1,302 empty bands, 150 eV screening cutoff): 14 s on 16 vCPUs (AMD EPYC).", "Our DFT code, DD-RSH-CAM single point (13 atoms, 81 k-points): 47 s on 16 vCPUs (AMD EPYC).", "Our DFT code, DD-RSH-CAM's screened stand-in single point with band energies (13 atoms, 81 k-points, bands at 1 k-point): 76 s on 16 vCPUs (AMD EPYC).", "Our DFT code, r²SCAN single point (13 atoms, 81 k-points): 9 s on 4 vCPUs (AMD EPYC).", "Our DFT code, HSE06 single point with band energies (13 atoms, 81 k-points, bands at 1 k-point): 51 s on 16 vCPUs (AMD EPYC).", "Our DFT code, r²SCAN single point with band energies (13 atoms, 135 k-points, bands at 4 k-points): 10 s on 4 vCPUs (AMD EPYC).", "Our DFT code, r²SCAN DFPT Γ-point phonons, permittivity and Born charges with their ground state (13 atoms, 81 k-points, further k-points of its own for the field's response): 31 s on 16 vCPUs (AMD EPYC).", "Our DFT code, r²SCAN DFPT Γ-point phonons with their ground state (13 atoms, 240 k-points): 30 s on 16 vCPUs (AMD EPYC).", "pydefect, finite-size charge corrections, 19 runs: 2 to 4 s each on 4 vCPUs (AMD EPYC), summing to 57 s.", "Its runs, timed or not, include those on the perfect crystal, and the semilocal search for the defect's structures."]}}